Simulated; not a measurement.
{"formula": "MgCd2ZnO4", "space_group": "Imma", "property": "dielectric response", "method": {"name": "r²SCAN perturbation theory, at 0 K", "program": "dft", "known_error": "In our tests against measurements, in r²SCAN, electronic permittivities of main-group and closed-shell compounds were typically 4% too high (65 crystals), and static ones under 20 were 4% off (85, mostly measured at room temperature)."}, "notes": ["In our tests on crystals that have gaps under 1.5 eV and no Pb or Bi, the electronic permittivity was up to 40% off.", "The indices and the reflectance, at normal incidence, hold well below the gap and above the vibrations, and the polarisability is by Clausius and Mossotti's relation. A single permittivity is a mean over directions, and the single index and the reflectance follow from the mean electronic permittivity. The principal indices are listed lowest first, and the birefringence is their spread.", "Tensors have x along a and y in the plane of a and b, and a Born tensor is that of the atom at its site's listed position, with a row for each direction of the field. An element's sites are numbered in the structure's order.", "The listed frequencies are harmonic, at Γ and transverse, with each degenerate set given once. Stability away from Γ wasn't calculated.", "The remaining notes are on the crystal's structure and ground state.", "The gap of an oxide of Zn, Cd, In or tetravalent Sn in r²SCAN is often half the real one."], "caution": "Some of these results are doubtful; see the notes after them.", "structure": {"cell": {"a": 6.327, "b": 6.345, "c": 8.975}, "sites": [["Mg", "4c", 0.25, 0.25, 0.25], ["Cd", "4a", 0, 0, 0], ["Cd", "4d", 0.25, 0.25, 0.75], ["Zn", "4b", 0, 0, 0.5], ["O", "8h", 0, 0.0206, 0.2577], ["O", "8i", 0.2314, 0.25, 0.4894]], "relaxed_in": "r²SCAN", "starting_structure": "a calculated one from the Alexandria database"}, "values": {"static_permittivity": 18.0, "electronic_permittivity": 4.79, "ionic_permittivity": 13.2, "refractive_index": 2.19, "principal_refractive_indices": [2.188, 2.189, 2.189], "birefringence": 0.001, "reflectance_below_the_gap": 0.139, "electronic_polarisability_Å3_per_formula_unit": 12.0, "static_permittivity_tensor": [[17.7, 0, 0], [0, 17.8, 0], [0, 0, 18.5]], "electronic_permittivity_tensor": [[4.79, 0, 0], [0, 4.79, 0], [0, 0, 4.79]], "born_charges_e": [{"site": "Mg", "mean": 2.21, "tensor": [[2.11, 0, 0.01], [0, 2.31, 0], [0.01, 0, 2.21]]}, {"site": "Cd1", "mean": 2.38, "tensor": [[2.39, 0, 0], [0, 2.36, -0.14], [0, -0.12, 2.38]]}, {"site": "Cd2", "mean": 2.27, "tensor": [[2.37, 0, 0.02], [0, 2.17, 0], [0, 0, 2.28]]}, {"site": "Zn", "mean": 2.49, "tensor": [[2.47, 0, 0], [0, 2.5, 0.12], [0, 0.13, 2.49]]}, {"site": "O1", "mean": -2.3, "tensor": [[-2.22, 0, 0], [0, -2.19, 0.01], [0, 0.02, -2.47]]}, {"site": "O2", "mean": -2.38, "tensor": [[-2.45, 0, 0.02], [0, -2.48, 0], [0.02, 0, -2.21]]}], "infrared_active_frequencies_cm-1": [103, 108, 112, 115, 116, 122, 126, 140, 147, 176, 186, 198, 205, 261, 266, 291, 317, 334, 338, 349, 359, 364, 370, 371, 372, 441, 469], "permittivity_that_each_adds": [0.03, 0.02, 0.12, 0.0, 0.02, 0.09, 0.2, 0.03, 0.23, 0.03, 0.0, 1.01, 0.58, 2.65, 3.3, 3.16, 0.01, 0.89, 0.07, 0.07, 0.59, 0.08, 0.0, 0.0, 0.0, 0.01, 0.0], "other_optical_frequencies_cm-1": [106, 120, 159, 208, 216, 229, 231, 268, 276, 283, 285, 286, 346, 442, 495, 496, 496, 508], "highest_polar_longitudinal_frequency_cm-1": 540}, "ground_state": {"method": "r²SCAN", "program": "dft", "energy_above_hull_meV_per_atom": 77, "magnetic_order": "none"}, "notes_on_the_results": {"notes": ["The k-mesh may be coarse for the vibrations. It wasn't refined further, since a small error in their forces would change the static permittivity by under 4%.", "The least direct gap is only 0.99 eV in r²SCAN, whose gaps are usually too narrow, so the electronic permittivity and the figures that grow with it may be too large. In our tests r²SCAN's ε∞ was 7% above measurement in GaAs, but 29% in Cu₂O, whose band edge has d states.", "Of the 13.2 that the ions add to the mean permittivity, 3.30 comes from the vibration at 266 cm⁻¹ (kinetic energy 76% O and 18% Cd), 3.16 from that at 291 cm⁻¹ (63% O and 32% Mg) and 2.65 from that at 261 cm⁻¹ (61% O, 20% Cd and 17% Zn). The lowest vibration that adds 0.1 or more is at 112 cm⁻¹ (72% Cd and 26% Zn), and adds 0.12. The polar vibrations' mean frequency, weighted by what each adds and taken over inverse squares, is 244 cm⁻¹.", "The lowest optical vibration's kinetic energy is 97% Cd, and the highest one's 100% O.", "The structure's symmetry forbids piezoelectricity."]}, "run_times": {"this_property": ["r²SCAN DFPT Γ-point phonons, permittivity and Born charges with their ground state (16 atoms, 5×5×5 k-mesh, 7×7×7 k-mesh for the density and further k-points of its own for the field's response): 96 s on 16 vCPUs (AMD EPYC)."]}}